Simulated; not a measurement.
{"material": "amorphous Y₂O₃", "defect": "Ga in place of Y", "method": "These results are calculated by density functional theory, in the hybrid HSE06 unless a key names another functional. The film is modelled by 6 periodic cells, with no surface, which were chosen from 12 for a low energy and a wide gap. First the learned potential PET-MAD-S 1.6 quenched them from the melt at about 600 K/ps, with springs to keep hot anions from pairing. r²SCAN then aged each by keeping whichever of over 100 local disturbances lowered it, and r²SCAN+rVV10 relaxed it to zero stress. Plain r²SCAN then relaxed its atoms once more. Each site is a random Y atom of a cell. The film only relaxes about the defect, and isn't melted or annealed with it, so an impurity that was there during growth may be bonded otherwise. Our plane-wave PAW DFT code relaxed each charge at fixed volume and spin, first in r²SCAN (500 eV) from distorted starts and from the neighbouring charges' structures, and then in HSE06 (450 eV) from the best of those, at the k-point (¼, ¼, ¼), with Γ too for the band edges. Spin–orbit coupling and zero-point motion are left out. Charged cells have Kumagai and Oba's correction, and vertical levels that of Gake et al., both in our own code, with the film's dielectric constants from perturbation theory in r²SCAN, at Γ in one to three of its cells.", "known_error": "In our tests, mostly on vacancies, H and main-group guests in oxides and nitrides, a site's thermodynamic level in HSE06 moved by 0.05 eV in VASP at the same structures (root mean square), by 0.2 in a cell four times as large, and by 0.2 with 60% more starts, which moved a mean of six sites by 0.1. Most hardly moved, and a few by 1 eV or more. Those starts moved HSE06's vertical levels by 0.4 eV, and formation energies in both HSE06 and r²SCAN by 0.2, apart from two sites in Si₃N₄. Where we compared them, HSE06's gaps of such cells lay from about 1.5 eV under measured ones (SiO₂ and AlN) to about 1 over (Nb₂O₅), so whether a level near an edge is in a real film's gap isn't settled.", "check_against_measurements": "In HSE06, eleven vertical levels in amorphous oxides were 0.9 eV from measured absorption, photoemission and detrapping energies (root mean square), which misses our bar of 0.6, though an absorption also has the attraction that these leave out. The error in a change was 1.2 eV, against 2.1 for predicting none. HSE06's thermodynamic levels in two silicate glasses failed against redox potentials in melts: under 80% of pairs were in order, and changes were worse than predicting none. A melt compensates each charge and these cells don't, and the errors follow the defect's charge, by about 1 eV for each unit.", "definitions": "A level is the Fermi level at which two relaxed charges are equal in energy, whatever barrier lies between them. A vertical level keeps the atoms of its first charge, and has no attraction between electron and hole. Each method's edges are its own highest filled and lowest empty levels of the same cell with nothing added. They can be tail states, and they and the film's own traps can lie on the miscoordinated atoms that a fast quench leaves. U is the level at which a charge gains an electron less that at which it loses one. It is given only at sites where every carrier is on or beside the defect, and the spin on the Ga changes in both steps with no bond between anions made or broken, so its mean needn't be the difference of the mean levels. A carrier counts as spread if under about half of it lies in a sphere of 15 atoms' volume. So small a cell can't hold a shallow, hydrogen-like state. A state with no unpaired electron is spin-restricted. Each method has its own state of each charge, which is the lowest that it found, except that one with a spread carrier has to be 0.7 eV lower to count, and one with a carrier trapped elsewhere 0.5 eV. Charges that weren't tried can be lower, as the film itself can trap further carriers. A bond is any contact within 0.45 Å of the covalent radii's sum that no third atom bridges at over 80°. Formation energies have the Fermi level at the method's own valence edge, and exchange atoms with α-Ga and hcp Y. They leave out what the glass itself gained, where undoing the defect shows a gain. If the Ga held all the change, its formal valence would be the charge plus 3. An atom's spin or share is that in its Voronoi cell.", "charges_tried": ["+1", "0", "−1", "−2"], "site": "4 of 6", "place_angstrom": [3.85, 8.34, 5.41], "bonds_of_the_Y_that_was_there_in_r2scan": "O at 2.16, O at 2.19, O at 2.26, O at 2.31, O at 2.40, O at 2.80 Å", "the_host_cells_atoms_by_number_of_bonds_in_r2scan": {"O": {"3": 7, "4": 48, "5": 8}, "Y": {"5": 6, "6": 29, "7": 7}}, "structure_before_relaxing_made_from_the_r2scan_host": {"lattice_angstrom": [[11.594, -0.158, -0.03], [-0.158, 11.712, -0.091], [-0.03, -0.091, 11.628]], "positions_angstrom": {"O1": [4.39, 6.68, 3.9], "O2": [10.88, 5.79, 2.07], "O3": [1.93, 5.05, 7.48], "O4": [9.68, 0.1, 11.37], "O5": [0.72, 8.98, 9.62], "O6": [5.37, 1.79, 9.56], "O7": [0.29, 10.9, 3.52], "O8": [0.18, 8.76, 1.19], "O9": [7.73, 2.77, 11.01], "O10": [10.01, 2.57, 5.03], "O11": [1.14, 5.57, 4.32], "O12": [6.66, 1.87, 1.87], "O13": [0.48, 2.6, 2.66], "O14": [7.68, 0.02, 6.76], "O15": [8.54, 6.79, 9.41], "O16": [3.58, 3.66, 2.06], "O17": [2.38, 5.71, 10.26], "O18": [1.54, 11.53, 9.18], "O19": [6.56, 8.72, 9.88], "O20": [8.72, 8.84, 0.97], "O21": [1.76, 1.7, 5.58], "O22": [1.97, 10.77, 6.44], "O23": [4.76, 10.24, 6.23], "O24": [10.82, 11.15, 5.95], "O25": [6.28, 10.77, 0.53], "O26": [9.21, 3.2, 2.23], "O27": [9.63, 9.56, 9.36], "O28": [0.84, 0.33, 0.73], "O29": [6.23, 0.5, 4.26], "O30": [7.48, 0.05, 9.66], "O31": [5.68, 4.64, 11.5], "O32": [7.42, 6.74, 3.65], "O33": [5.56, 7.8, 0.81], "O34": [5.82, 6.02, 9.13], "O35": [4.19, 10.88, 9.27], "O36": [10.77, 8.25, 3.87], "O37": [3.43, 8.11, 9.63], "O38": [5.31, 9.52, 3.33], "O39": [3.22, 0.29, 3.03], "O40": [2.27, 8.83, 3.68], "O41": [8.28, 9.53, 3.79], "O42": [7.39, 3.72, 4.83], "O43": [11.19, 6.35, 10.61], "O44": [7.76, 6.03, 6.47], "O45": [10.81, 8.04, 6.69], "O46": [4.17, 4.03, 8.59], "O47": [10.67, 3.0, 10.52], "O48": [2.32, 2.97, 11.19], "O49": [10.62, 0.36, 8.65], "O50": [9.75, 0.49, 2.88], "O51": [7.94, 8.93, 6.53], "O52": [10.19, 5.5, 5.2], "O53": [8.29, 3.45, 8.44], "O54": [8.42, 5.64, 0.22], "O55": [2.51, 6.45, 1.53], "O56": [10.79, 5.18, 8.13], "O57": [5.07, 7.06, 6.66], "O58": [4.27, 4.22, 5.29], "O59": [1.73, 2.42, 8.47], "O60": [4.15, 0.89, 0.37], "O61": [2.11, 7.94, 6.68], "O62": [3.02, 9.3, 0.65], "O63": [4.23, 1.31, 7.05], "Y64": [3.68, 6.21, 8.37], "Y65": [5.33, 0.02, 2.38], "Y66": [9.11, 1.6, 9.6], "Y67": [3.55, 0.23, 5.35], "Y68": [3.92, 8.02, 2.21], "Y69": [0.77, 7.26, 2.89], "Y70": [1.0, 4.16, 9.49], "Y71": [9.22, 10.59, 7.34], "Y72": [4.72, 9.48, 10.86], "Y73": [3.13, 3.23, 6.86], "Y74": [3.54, 4.79, 0.21], "Y75": [6.14, 3.82, 9.36], "Y76": [6.92, 7.51, 7.88], "Y77": [7.03, 8.42, 2.4], "Y78": [6.1, 5.54, 5.08], "Y79": [0.47, 6.19, 6.41], "Y80": [2.49, 9.68, 8.36], "Y81": [11.37, 10.82, 10.29], "Y82": [10.52, 1.73, 1.11], "Y83": [9.99, 10.01, 2.58], "Y84": [6.73, 6.69, 10.93], "Y85": [9.45, 4.77, 9.9], "Y86": [1.67, 7.62, 11.09], "Y87": [0.85, 0.73, 7.45], "Y88": [3.23, 1.34, 9.87], "Y89": [10.04, 7.06, 0.66], "Y90": [11.47, 1.03, 4.34], "Y91": [8.06, 10.09, 10.83], "Y92": [10.78, 4.19, 3.5], "Y93": [8.01, 1.88, 3.8], "Y94": [0.48, 9.55, 5.36], "Y95": [1.67, 10.49, 1.93], "Y96": [2.44, 1.93, 1.51], "Y97": [6.29, 1.05, 11.37], "Y98": [8.94, 4.13, 6.38], "Y99": [6.71, 10.37, 5.14], "Y100": [7.39, 3.91, 1.21], "Y101": [3.11, 4.91, 3.69], "Y102": [10.52, 7.62, 8.84], "Y103": [9.03, 7.47, 5.1], "Y104": [5.82, 0.15, 8.03], "Ga105": [3.85, 8.34, 5.41]}}, "gap_in_hse06_ev": 5.15, "gap_in_r2scan_ev": 4.18, "levels": [{"charges": "+1/0", "above_valence_edge_in_hse06_ev": 0.81, "below_conduction_edge_in_hse06_ev": 4.34, "above_valence_edge_in_r2scan_ev": 0.23, "notes_on_hse06": ["Here a carrier lies mainly on the film's atoms beyond the defect's first neighbours at charge +1, in a trap that the film has anyway or that the defect made."]}, {"charges": "0/−1", "above_valence_edge_in_hse06_ev": 4.36, "below_conduction_edge_in_hse06_ev": 0.79, "above_valence_edge_in_r2scan_ev": 3.45}, {"charges": "−1/−2", "above_valence_edge_in_hse06_ev": 3.63, "below_conduction_edge_in_hse06_ev": 1.52, "above_valence_edge_in_r2scan_ev": 2.84}, {"charges": "0/−2", "above_valence_edge_in_hse06_ev": 4.0, "below_conduction_edge_in_hse06_ev": 1.16, "above_valence_edge_in_r2scan_ev": 3.15}], "vertical_levels": [{"from_charge": "−1", "to_charge": "0", "above_valence_edge_in_hse06_ev": 2.17, "below_conduction_edge_in_hse06_ev": 2.98}, {"from_charge": "−1", "to_charge": "−2", "above_valence_edge_in_hse06_ev": 5.01, "below_conduction_edge_in_hse06_ev": 0.14}, {"from_charge": "−2", "to_charge": "−1", "above_valence_edge_in_hse06_ev": 2.02, "below_conduction_edge_in_hse06_ev": 3.13}], "u_by_charge_in_hse06_ev": {"−1": -0.73}, "states_in_hse06": [{"charge": "+1", "unpaired_electrons": 1, "carriers": "some trapped elsewhere in the film", "lowest_of_the_charges_tried_at_fermi_levels": "below 0.81 eV", "formation_energy_in_r2scan_ev": 4.22, "correction_included_in_hse06_ev": 0.0, "bonds_of_the_added_Ga": "O at 1.86, O at 1.87, O at 1.89, O at 1.90 Å", "atoms_with_most_spin": [{"atom": "O46", "spin": 0.73, "from_the_added_atom_angstrom": 4.3, "bonds": "Y at 2.27, Y at 2.46, Y at 2.47, Y at 2.65 Å"}, {"atom": "O34", "spin": 0.21, "from_the_added_atom_angstrom": 4.4, "bonds": "Y at 2.17, Y at 2.23, Y at 2.27, Y at 2.35 Å"}], "other_minima": [{"uncorrected_energy_over_this_in_hse06_ev": 0.53, "unpaired_electrons": 1}, {"uncorrected_energy_over_this_in_hse06_ev": 0.58, "unpaired_electrons": 1, "carriers": "on or beside the defect"}], "unpaired_electrons_tried_in_either_method": [1], "starts": {"HSE06": 3, "r²SCAN": 9}, "largest_force_ev_per_angstrom": 0.021, "relaxed_positions_of_atoms_that_moved_over_0.15_angstrom": {"O1": [4.22, 6.95, 4.19], "O3": [2.11, 4.93, 7.49], "O6": [5.2, 1.97, 9.48], "O14": [7.51, -0.16, 6.79], "O23": [4.52, 9.88, 5.83], "O25": [6.24, 10.87, 0.39], "O29": [6.43, 0.39, 4.17], "O32": [7.32, 6.66, 3.76], "O38": [5.46, 9.61, 3.06], "O40": [2.12, 8.95, 3.59], "O45": [11.04, 7.91, 6.69], "O46": [5.09, 4.45, 7.54], "O51": [8.06, 8.86, 6.56], "O56": [10.96, 5.15, 8.19], "O57": [5.18, 7.19, 6.74], "O58": [4.21, 4.17, 5.12], "O59": [1.98, 2.38, 8.48], "O61": [2.42, 7.8, 6.74], "O63": [4.36, 1.19, 6.74], "Y64": [3.67, 6.33, 8.26], "Y67": [3.43, 0.0, 5.26], "Y68": [3.89, 8.2, 2.37], "Y73": [3.23, 3.08, 6.7], "Y75": [6.33, 3.81, 9.33], "Y78": [6.06, 5.44, 5.28], "Y88": [3.14, 1.22, 10.05], "Y99": [6.63, 10.23, 5.07], "Y101": [3.09, 5.1, 3.65], "Ga105": [3.95, 8.11, 5.68]}}, {"charge": "0", "unpaired_electrons": 0, "lowest_of_the_charges_tried_at_fermi_levels": "above 0.81 eV and below 4.00 eV", "formation_energy_in_r2scan_ev": 4.44, "bonds_of_the_added_Ga": "O at 1.86, O at 1.87, O at 1.88, O at 1.91 Å", "unpaired_electrons_tried_in_either_method": [0], "starts": {"HSE06": 1, "r²SCAN": 10}, "largest_force_ev_per_angstrom": 0.018, "relaxed_positions_of_atoms_that_moved_over_0.15_angstrom": {"O1": [4.24, 6.96, 4.19], "O14": [7.52, -0.14, 6.8], "O22": [1.85, 10.71, 6.53], "O23": [4.53, 9.83, 5.88], "O29": [6.4, 0.41, 4.2], "O38": [5.44, 9.64, 3.09], "O40": [2.11, 8.94, 3.58], "O45": [10.96, 7.94, 6.68], "O46": [4.51, 4.13, 8.13], "O59": [1.91, 2.36, 8.49], "O61": [2.35, 7.82, 6.68], "O63": [4.33, 1.16, 6.78], "Y67": [3.41, 0.0, 5.28], "Y68": [3.89, 8.2, 2.39], "Y73": [3.24, 3.12, 6.76], "Y88": [3.16, 1.24, 10.04], "Y99": [6.62, 10.25, 5.1], "Y101": [3.09, 5.09, 3.69], "Ga105": [3.94, 8.06, 5.72]}}, {"charge": "−1", "unpaired_electrons": 1, "carriers": "on or beside the defect", "formation_energy_in_r2scan_ev": 7.89, "correction_included_in_hse06_ev": 0.2, "bonds_of_the_added_Ga": "O at 1.87, O at 1.91, O at 1.98, Y at 3.41 Å", "atoms_with_most_spin": [{"atom": "Ga105", "spin": 0.5}], "unpaired_electrons_tried_in_either_method": [1], "starts": {"HSE06": 1, "r²SCAN": 17}, "largest_force_ev_per_angstrom": 0.037, "relaxed_positions_of_atoms_that_moved_over_0.15_angstrom": {"O1": [4.81, 6.39, 3.4], "O32": [7.63, 6.66, 3.66], "O38": [5.43, 9.61, 3.17], "O40": [2.08, 8.9, 3.56], "O45": [11.02, 7.96, 6.68], "O46": [4.32, 4.11, 8.37], "O61": [2.43, 7.88, 6.88], "O63": [4.32, 1.26, 6.86], "Y67": [3.46, 0.09, 5.34], "Y68": [3.92, 8.11, 2.45], "Y77": [7.03, 8.26, 2.42], "Ga105": [3.98, 8.33, 5.86]}}, {"charge": "−2", "unpaired_electrons": 0, "carriers": "on or beside the defect", "lowest_of_the_charges_tried_at_fermi_levels": "above 4.00 eV", "formation_energy_in_r2scan_ev": 10.74, "correction_included_in_hse06_ev": 0.58, "bonds_of_the_added_Ga": "O at 1.92, O at 1.97, Y at 3.13 Å", "unpaired_electrons_tried_in_either_method": [0, 2], "starts": {"HSE06": 1, "r²SCAN": 18}, "largest_force_ev_per_angstrom": 0.021, "relaxed_positions_of_atoms_that_moved_over_0.15_angstrom": {"O1": [4.95, 6.26, 3.2], "O23": [4.81, 10.36, 6.37], "O32": [7.67, 6.64, 3.68], "O38": [5.43, 9.61, 3.17], "O40": [2.0, 8.94, 3.49], "O45": [10.99, 7.98, 6.66], "O46": [4.3, 4.09, 8.39], "O61": [2.36, 7.74, 6.96], "Y67": [3.56, 0.07, 5.38], "Y68": [3.92, 8.1, 2.51], "Y77": [7.01, 8.22, 2.44], "Y101": [3.21, 5.05, 3.64], "Ga105": [3.8, 7.91, 5.63]}}]}